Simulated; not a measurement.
{"formula": "Mn3Fe5O12", "space_group": "P1", "property": "refractive index and optical absorption", "method": {"name": "r²SCAN+U by independent particles, moved to HSE06's gap, without excitons, local fields, phonons or spin–orbit coupling", "program": "dft", "known_error": "We have no test on magnets, and in our tests on 54 other crystals with direct gaps over 1.2 eV, it missed the refractive index measured below the gap by 3% on average."}, "notes": ["The onsets share the error of HSE06's gap. In our tests on 44 magnetic insulators of 3d metals, HSE06 missed the measured gap, mostly an edge of absorption, by 0.7 eV on average, and was usually too wide.", "The remaining notes are on the crystal's structure and ground state.", "In our tests on oxides, the gap in r²SCAN with a U missed measured ones by 0.5 eV on average, and was about as often too wide as too narrow.", "r²SCAN+U can choose the wrong magnetic order, or give one to a crystal that really has none."], "caution": "Some of these results are doubtful; see the notes after them.", "values": {"refractive_index_at_long_wavelengths": 2.33, "electronic_permittivity": 5.45, "refractive_index_at_589_nm": 2.57, "refractive_index_at_589_nm_by_polarisation": {"nearly perpendicular to the ab plane": 2.48, "at 15° from a": 2.57, "at 10° from b": 2.66}, "birefringence_at_long_wavelengths": 0.092, "birefringence_at_589_nm": 0.176, "abbe_number": null, "onset_of_direct_absorption_at_1_per_μm_eV": 2.24, "onset_above_band_gap_eV": 0.02, "onset_of_direct_absorption_at_10_per_μm_eV": 3.18, "direct_absorption_at_589_nm_per_μm": 0, "efficiency_of_an_ideal_solar_cell_0.5_μm_thick_by_direct_absorption_percent": 17.4}, "structure": {"cell": {"a": 8.108, "b": 8.145, "c": 8.259, "alpha": 110.26, "beta": 109.21, "gamma": 108.94}, "sites": [["Mn", "1a", 0, 0, 0], ["Mn", "1a", 0.0002, 0.4971, 0.4931], ["Mn", "1a", 0.5025, 0.4981, 0.997], ["Mn", "1a", 0.5261, 0.7516, 0.7763], ["Mn", "1a", 0.7229, 0.471, 0.753], ["Mn", "1a", 0.9742, 0.2495, 0.7187], ["Fe", "1a", 0.0364, 0.7499, 0.2883], ["Fe", "1a", 0.2127, 0.9612, 0.7466], ["Fe", "1a", 0.2527, 0.2108, 0.4619], ["Fe", "1a", 0.249, 0.714, 0.9655], ["Fe", "1a", 0.2825, 0.5286, 0.2414], ["Fe", "1a", 0.4633, 0.2469, 0.2094], ["Fe", "1a", 0.4982, 0.0027, 0.4961], ["Fe", "1a", 0.7487, 0.7828, 0.5303], ["Fe", "1a", 0.749, 0.2843, 0.0309], ["Fe", "1a", 0.7902, 0.0401, 0.2478], ["O", "1a", 0.0068, 0.048, 0.7643], ["O", "1a", -0.0096, 0.9516, 0.2358], ["O", "1a", 0.0386, 0.4932, 0.2466], ["O", "1a", 0.0557, 0.2883, 0.4978], ["O", "1a", 0.2126, 0.9507, 0.9963], ["O", "1a", 0.2329, 0.4487, 0.953], ["O", "1a", 0.225, 0.2709, 0.2304], ["O", "1a", 0.271, 1.0034, 0.5482], ["O", "1a", 0.2724, 0.7757, 0.225], ["O", "1a", 0.2661, 0.7249, 0.7178], ["O", "1a", 0.4642, 0.2032, 0.9538], ["O", "1a", 0.4622, 0.4452, 0.7303], ["O", "1a", 0.4907, 0.7589, 0.5386], ["O", "1a", 0.4931, 0.2149, 0.4364], ["O", "1a", 0.5375, 0.7884, 0.0341], ["O", "1a", 0.546, 0.538, 0.2659], ["O", "1a", 0.7188, 0.2338, 0.7703], ["O", "1a", 0.7344, 0.2729, 0.2789], ["O", "1a", 0.7363, 0.0007, 0.4591], ["O", "1a", 0.7707, 0.7255, 0.7665], ["O", "1a", 0.7642, 0.5518, 0.0597], ["O", "1a", 0.7882, 0.0503, 0.9968], ["O", "1a", 0.9513, 0.7163, 0.4915], ["O", "1a", 0.9617, 0.5021, 0.7445]], "relaxed_in": "r²SCAN+U (U = 1.7 eV on Mn and 2.5 eV on Fe)", "starting_structure": "a calculated one from the Materials Project"}, "ground_state": {"method": "r²SCAN+U", "program": "dft", "energy_above_hull_meV_per_atom": 35, "magnetic_order": "antiferromagnetic"}, "notes_on_the_results": {"notes": ["Every transition is moved up by 1.26 eV, which makes the least direct gap 2.24 eV, as in HSE06. The band gap in HSE06 is 2.22 eV, and without phonons nothing is absorbed between the two.", "The transition across r²SCAN+U's least direct gap is weak: its Kane energy 2|p|²/m is 0.01 eV, as a mean over polarisations. No transition at that point up to 3.0 eV higher has a mean Kane energy of 1 eV.", "Some polarisation reaches 1 per μm at 2.24 eV, and at 2.48 eV all of them do, a spread of 0.24 eV. The first polarisation lies along b and the last at 62° from a, 79° apart.", "Up to 9 eV, the mean ε₂, smoothed by 0.1 eV, has peaks of 1.1 at 2.8 eV and 6.1 at 6.0 eV.", "The mean index doesn't rise from 656 nm to 486, where it is 2.49 and 2.48, so it has no Abbe number.", "Sunlight (AM1.5G) offers 10.3 mA/cm² above the band gap of 2.22 eV, of which a film 500 nm thick on a mirror, with no reflection at its front, absorbs 9.8. With only the radiative loss of a perfect absorber with that gap, a film's efficiency would be 17.4%. That is as uncertain as the absorption near the edge.", "The shift exceeds the gap that it corrects, so the strength of the absorption near the edge is uncertain. Where that absorption is strong, the index is uncertain too, even at long wavelengths. In a magnet one shift for all transitions is crude, and those within an ion's own shell, which colour many such crystals, are missing."]}, "run_times": {"this_property": ["HSE06 single point with band energies (80 atoms, 4 k-points, bands at 3 k-points, spin-polarised): 90 s on 32 vCPUs (AMD EPYC).", "r²SCAN+U single point with independent-particle optics (80 atoms, 48 k-points, 24-point k-mesh for the optics, 753 bands, k·p interpolation between the k-points, spin-polarised): 15 min on 32 vCPUs (Intel Xeon).", "r²SCAN+U single point with independent-particle optics (80 atoms, 48 k-points, 1 k-point for the optics, 256 empty bands, spin-polarised): 35 min on 16 vCPUs (AMD EPYC).", "Together these used 18 vCPU-hours."]}}